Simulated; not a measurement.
{"material": "amorphous SiO₂/largely crystalline HfO₂ with an oxide layer of 50% Be and 50% Ra", "family": "dipole layers between amorphous silica and largely crystalline hafnia", "design": {"dopant": "Ra", "codopant": "Be", "share": 50}, "added_cations_1e14_per_cm2": {"Be": 3.63, "Ra": 3.63}, "method": "Learned potentials made this structure. NEP89 quenched the two films, and PET-MAD relaxed them, and then, with every mass set to 25 u, melted the middle of the stack at 5000 K, held it at 3200 K for 4.5 ps, cooled it to 1400 K in 9 ps and then to 100 K, and relaxed it. r²SCAN at 500 eV (PAW, Γ point, dipole correction) then relaxed it for up to 12 steps, towards 0.12 eV/Å. Atoms tagged 0 stayed where the potentials put them, and those tagged 2 moved as one body. The undoped stacks' and crystalline oxides' values were calculated beforehand in the DFT code, with the same PAW files. A threshold shift is the vacuum step of a blank, which is the same stack with a layer of HfO₂, less this stack's.", "check_against_measurements": "This method missed its check: for six elements, differences between mean shifts were 0.32 V off, where 0.25 was allowed and predicting no change gives 0.44. That supports a large change's direction, and not its size. The other quantities are unchecked. No measured shift was compared for Be. No measured shift was compared for Ra.", "limits": "There is no silicon channel, gate metal or fixed charge, and the layer was put at the interface by hand. The potentials have no explicit long-range electrostatics. PET-MAD's energies favour large dipoles more than r²SCAN's do, so it probably exaggerates differences between layers. The slab's free faces can set its gap. The melt's height is fixed by an assumed volume for each oxide, which the added thickness mostly repeats.", "note": "This is one small glass. Its step scatters from glass to glass by 0.6 to 1.2 V, depending on the layer, so only the mean of many is a prediction. A state's shares are as the DFT code divides it among the atoms, and another division would give other shares.", "zero_of_the_shifts": "The blank only adds HfO₂ to HfO₂, which should shift nothing, yet its vacuum step lies 0.26 ± 0.05 V from that of the stack with no layer, for an unknown cause. So the zero of these shifts is unsure by about that much, and those from the blank were mostly more negative than the measured ones.", "threshold_shift_of_all_cells_V": {"mean": -0.628, "standard_error": 0.077, "cells": 128, "mean_from_the_stack_with_no_layer": -0.363}, "r2SCAN": {"vacuum_step_hafnia_less_silica_eV": 0.755, "slab_gap_eV": 3.301, "highest_filled_state_shares": {"Si": 0.0, "O": 0.95, "Hf": 0.05, "Ra": 0.0, "Be": 0.0}, "lowest_empty_state_shares": {"Si": 0.21, "O": 0.7, "Hf": 0.01, "Ra": 0.06, "Be": 0.02}, "threshold_shift_V": -1.606, "largest_force_left_eV_per_angstrom": 0.115, "dopants": {"Be": {"effective_coordination_number": 2.78, "oxygen_bond_angstrom": 1.544, "share_of_its_oxygens_on_Si": 0.27, "share_of_its_oxygens_on_Hf": 0.64}, "Ra": {"effective_coordination_number": 5.73, "oxygen_bond_angstrom": 2.804, "share_of_its_oxygens_on_Si": 0.22, "share_of_its_oxygens_on_Hf": 0.72}}, "Si_O_Si_bridges": 46, "oxygens_on_one_Si": 4, "O_O_bonds": 0}, "structure_from_the_learned_potentials": {"cell_angstrom": [10.5, 10.5, 29.0], "elements": "Si O Si O O O O O O Si O O O O Si Si O Si O Si O O O O Si O Si Si O O Si O O Si Si Si O O O Si O Si O O O Si Si Si Si O O O O O O O O O O O Si Si O O Si O O Si O O O O O O O Hf Hf O O Hf O O O Hf O O Hf O Hf O O Hf O Hf O O Hf Hf O O Hf O O Hf O O O O Hf Hf Hf O O O O O Hf O Hf O O O O O O O O Hf Hf O O O Hf Hf Hf O O O O O O Hf Hf O O O Ra O O Be Be O Ra O O Be O Be Ra Ra", "tags": "0001010000110101000111100111100111110110010100100001100100011101111000111121211111212121212121111122121121212222111221222221121112212212122212221111111111111111", "positions_angstrom": [[9.522, 5.212, 6.5], [1.116, 10.161, 7.71], [8.882, 2.516, 6.493], [1.526, 9.971, 11.783], [2.77, 6.05, 5.667], [7.918, 3.32, 12.565], [8.828, 3.955, 5.716], [6.67, 3.954, 9.066], [2.35, 8.626, 5.785], [1.227, 9.735, 6.12], [0.384, 7.665, 12.538], [9.488, 5.404, 12.6], [7.623, 1.512, 6.226], [4.421, 8.334, 10.101], [9.323, 7.994, 6.439], [3.311, 4.368, 9.238], [2.025, 3.406, 5.405], [4.542, 7.228, 8.95], [2.175, 1.933, 7.455], [2.715, 0.443, 11.235], [5.825, 2.34, 13.645], [0.753, 1.827, 9.628], [2.389, 1.966, 11.695], [5.944, 7.46, 8.132], [6.15, 8.318, 6.752], [4.091, 10.319, 11.842], [9.554, 6.882, 11.966], [10.322, 8.024, 9.464], [2.821, 0.359, 9.615], [8.635, 5.38, 7.867], [1.447, 2.0, 5.998], [7.27, 9.079, 10.334], [6.072, 2.154, 10.988], [6.98, 7.873, 11.346], [9.202, 3.981, 11.833], [1.273, 2.815, 10.819], [1.71, 0.561, 5.277], [4.237, 3.097, 9.485], [8.406, 0.859, 10.958], [3.375, 7.465, 6.235], [9.518, 6.581, 5.657], [6.248, 3.105, 12.313], [7.717, 8.217, 6.332], [4.293, 5.699, 9.674], [3.365, 7.484, 7.861], [2.111, 4.739, 6.381], [1.561, 8.354, 11.63], [8.258, 4.146, 8.842], [6.875, 0.624, 7.392], [3.033, 4.495, 7.676], [9.944, 7.774, 7.945], [5.518, 4.487, 11.971], [0.12, 3.179, 11.894], [5.924, 9.937, 6.844], [8.842, 2.826, 8.091], [9.831, 9.475, 9.912], [4.935, 7.755, 5.78], [0.576, 4.932, 6.879], [10.242, 9.147, 5.751], [1.359, 7.926, 10.067], [8.382, 10.241, 9.872], [5.779, 2.642, 9.486], [5.98, 1.523, 8.384], [6.575, 6.522, 10.643], [4.334, 8.715, 11.663], [8.932, 4.26, 10.286], [9.582, 6.87, 10.357], [1.67, 0.915, 8.608], [10.326, 1.927, 6.121], [8.086, 10.448, 8.237], [1.999, 4.154, 10.182], [3.024, 7.904, 12.202], [6.639, 9.861, 17.909], [10.187, 2.957, 15.54], [1.423, 4.704, 23.718], [1.415, 10.295, 18.285], [8.428, 6.15, 22.188], [1.611, 6.298, 20.071], [10.006, 9.486, 17.826], [9.718, 8.103, 19.641], [8.583, 9.674, 19.966], [1.442, 1.191, 20.007], [6.671, 2.314, 21.712], [10.368, 2.575, 19.589], [1.417, 2.261, 23.655], [6.818, 4.469, 18.506], [3.172, 3.557, 23.294], [0.049, 1.485, 17.834], [6.673, 3.564, 23.299], [8.853, 5.28, 16.193], [4.926, 9.955, 23.715], [3.157, 2.603, 19.534], [10.17, 7.556, 21.697], [2.957, 7.778, 19.718], [3.217, 4.218, 17.854], [3.026, 1.388, 17.808], [8.436, 0.175, 18.223], [4.804, 0.208, 18.023], [6.676, 10.284, 21.901], [8.429, 9.962, 23.712], [6.388, 2.708, 19.564], [3.176, 5.028, 21.903], [3.428, 9.573, 18.957], [6.468, 8.143, 16.664], [10.173, 10.283, 21.891], [4.746, 3.831, 19.856], [3.171, 2.307, 21.707], [7.546, 8.639, 15.174], [4.926, 0.898, 22.192], [10.176, 8.81, 23.281], [1.424, 0.895, 22.18], [10.165, 2.31, 21.701], [4.909, 1.176, 19.962], [1.522, 3.734, 19.702], [8.634, 6.347, 20.098], [8.424, 2.268, 23.664], [4.926, 6.146, 22.191], [10.398, 6.757, 18.112], [3.178, 8.809, 23.285], [6.686, 7.562, 21.706], [3.18, 7.555, 21.702], [3.178, 10.28, 21.894], [4.92, 4.707, 23.723], [4.699, 6.603, 19.918], [8.245, 7.744, 12.399], [1.426, 7.514, 23.65], [5.877, 1.982, 17.752], [1.33, 5.308, 18.287], [8.478, 5.68, 18.211], [8.436, 7.518, 23.663], [6.675, 5.034, 21.909], [1.142, 8.869, 19.707], [8.424, 0.902, 22.186], [1.425, 6.141, 22.184], [4.797, 5.419, 18.365], [4.919, 2.264, 23.668], [8.351, 1.876, 19.525], [4.931, 7.514, 23.661], [8.425, 4.712, 23.719], [10.175, 5.028, 21.898], [3.048, 6.952, 17.803], [6.681, 8.812, 23.291], [10.172, 3.558, 23.29], [1.427, 9.955, 23.705], [5.748, 8.364, 12.359], [9.938, 4.189, 18.459], [7.036, 3.465, 15.724], [5.724, 6.247, 16.795], [1.942, 9.242, 16.671], [5.595, 5.42, 10.813], [10.154, 4.444, 15.995], [4.591, 9.078, 16.642], [2.381, 2.882, 15.539], [8.004, 7.594, 17.839], [8.426, 1.121, 16.357], [9.746, 1.86, 16.474], [1.061, 5.051, 16.251], [3.202, 8.388, 16.952], [10.115, 7.801, 15.718], [7.587, 0.15, 13.407]]}, "structure_after_r2SCAN": {"cell_angstrom": [10.5, 10.5, 29.0], "elements": "Si O Si O O O O O O Si O O O O Si Si O Si O Si O O O O Si O Si Si O O Si O O Si Si Si O O O Si O Si O O O Si Si Si Si O O O O O O O O O O O Si Si O O Si O O Si O O O O O O O Hf Hf O O Hf O O O Hf O O Hf O Hf O O Hf O Hf O O Hf Hf O O Hf O O Hf O O O O Hf Hf Hf O O O O O Hf O Hf O O O O O O O O Hf Hf O O O Hf Hf Hf O O O O O O Hf Hf O O O Ra O O Be Be O Ra O O Be O Be Ra Ra", "tags": "0001010000110101000111100111100111110110010100100001100100011101111000111121211111212121212121111122121121212222111221222221121112212212122212221111111111111111", "positions_angstrom": [[9.522, 5.212, 6.5], [1.116, 10.161, 7.71], [8.882, 2.516, 6.493], [1.525, 9.998, 11.771], [2.77, 6.05, 5.667], [7.95, 3.409, 12.498], [8.828, 3.955, 5.716], [6.67, 3.954, 9.066], [2.35, 8.626, 5.785], [1.227, 9.735, 6.12], [0.399, 7.71, 12.508], [9.564, 5.423, 12.553], [7.623, 1.512, 6.226], [4.406, 8.341, 10.092], [9.323, 7.994, 6.439], [3.33, 4.364, 9.238], [2.025, 3.406, 5.405], [4.542, 7.228, 8.95], [2.175, 1.933, 7.455], [2.728, 0.462, 11.22], [5.92, 2.542, 13.759], [0.756, 1.84, 9.598], [2.414, 1.987, 11.649], [5.944, 7.46, 8.132], [6.15, 8.318, 6.752], [4.095, 10.342, 11.813], [9.555, 6.927, 11.987], [10.316, 8.053, 9.469], [2.821, 0.354, 9.597], [8.635, 5.38, 7.867], [1.447, 2.0, 5.998], [7.303, 9.139, 10.379], [6.072, 2.194, 11.036], [6.982, 7.931, 11.386], [9.246, 4.03, 11.773], [1.285, 2.819, 10.795], [1.71, 0.561, 5.277], [4.25, 3.092, 9.468], [8.463, 1.0, 10.842], [3.375, 7.465, 6.235], [9.518, 6.581, 5.657], [6.268, 3.171, 12.353], [7.717, 8.217, 6.332], [4.292, 5.706, 9.666], [3.365, 7.484, 7.861], [2.111, 4.739, 6.381], [1.573, 8.377, 11.602], [8.258, 4.146, 8.842], [6.875, 0.624, 7.392], [3.033, 4.495, 7.676], [9.944, 7.774, 7.945], [5.503, 4.528, 11.953], [0.109, 3.158, 11.834], [5.924, 9.937, 6.844], [8.842, 2.826, 8.091], [9.847, 9.516, 9.895], [4.935, 7.755, 5.78], [0.576, 4.932, 6.879], [10.242, 9.147, 5.751], [1.366, 7.956, 10.036], [8.395, 10.284, 9.873], [5.795, 2.633, 9.518], [5.98, 1.523, 8.384], [6.561, 6.593, 10.634], [4.348, 8.745, 11.662], [8.986, 4.328, 10.234], [9.578, 6.922, 10.368], [1.67, 0.915, 8.608], [10.326, 1.927, 6.121], [8.086, 10.448, 8.237], [2.005, 4.166, 10.163], [3.026, 7.935, 12.199], [7.748, 10.344, 17.607], [11.281, 3.439, 15.234], [2.526, 5.26, 23.413], [2.519, 10.791, 17.966], [9.531, 6.705, 21.883], [2.714, 6.812, 19.767], [11.108, 9.983, 17.525], [10.821, 8.598, 19.322], [9.679, 10.17, 19.652], [2.556, 1.699, 19.694], [7.774, 2.869, 21.407], [11.477, 3.062, 19.281], [2.519, 2.816, 23.351], [7.949, 4.936, 18.238], [4.275, 4.112, 22.99], [1.114, 1.974, 17.518], [7.776, 4.119, 22.994], [9.952, 5.73, 15.918], [6.029, 10.51, 23.41], [4.266, 3.111, 19.211], [11.273, 8.112, 21.392], [4.056, 8.281, 19.413], [4.342, 4.695, 17.592], [4.14, 1.868, 17.495], [9.55, 0.669, 17.924], [5.91, 0.704, 17.729], [7.779, 10.839, 21.597], [9.532, 10.517, 23.408], [7.507, 3.192, 19.26], [4.279, 5.583, 21.598], [4.551, 10.058, 18.649], [7.562, 8.565, 16.46], [11.276, 10.838, 21.586], [5.872, 4.322, 19.582], [4.274, 2.862, 21.402], [8.577, 8.979, 14.916], [6.029, 1.453, 21.888], [11.279, 9.366, 22.976], [2.527, 1.45, 21.875], [11.268, 2.866, 21.396], [6.012, 1.68, 19.655], [2.629, 4.225, 19.389], [9.739, 6.852, 19.806], [9.527, 2.824, 23.359], [6.029, 6.701, 21.886], [11.506, 7.237, 17.838], [4.28, 9.364, 22.98], [7.789, 8.117, 21.401], [4.283, 8.11, 21.397], [4.281, 10.835, 21.589], [6.023, 5.262, 23.418], [5.815, 7.114, 19.632], [8.228, 7.723, 12.417], [2.528, 8.069, 23.346], [7.002, 2.465, 17.449], [2.438, 5.797, 17.986], [9.596, 6.16, 17.918], [9.539, 8.073, 23.358], [7.778, 5.59, 21.604], [2.254, 9.377, 19.393], [9.527, 1.457, 21.881], [2.528, 6.696, 21.879], [5.914, 5.884, 18.125], [6.022, 2.819, 23.364], [9.458, 2.354, 19.251], [6.034, 8.07, 23.356], [9.528, 5.267, 23.415], [11.278, 5.583, 21.594], [4.185, 7.447, 17.507], [7.784, 9.367, 22.986], [11.274, 4.113, 22.986], [2.53, 10.51, 23.401], [5.735, 8.386, 12.372], [11.041, 4.689, 18.199], [8.046, 4.004, 15.472], [6.861, 6.658, 16.524], [3.055, 9.707, 16.379], [5.587, 5.5, 10.844], [11.259, 4.9, 15.716], [5.711, 9.564, 16.324], [3.521, 3.375, 15.266], [9.136, 8.09, 17.585], [9.497, 1.588, 16.0], [10.818, 2.34, 16.134], [2.147, 5.554, 15.977], [4.326, 8.889, 16.674], [11.3, 8.264, 15.486], [8.129, 0.514, 13.53]]}, "run_times": ["melt and quench of 2 cells with the learned potential PET-MAD, 64 runs (160 atoms): 2,158 to 6,108 s each on 4 vCPUs (AMD EPYC, Intel Xeon).", "r²SCAN relaxation, 128 runs (160 atoms): 242 to 1,417 s each on 16 vCPUs (AMD EPYC, Intel Xeon).", "HSE06 single point, 4 runs (160 atoms): 644 to 973 s each on 16 vCPUs (AMD EPYC, Intel Xeon)."]}